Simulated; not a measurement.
{"formula": "CoSb3", "space_group": "Im-3", "property": "sound speeds, the Debye temperature, and rough estimates of the thermal conductivity", "method": {"name": "Christoffel's equation for sound, starting from the crystal as relaxed in BLYP", "program": "dft", "run_in": "BLYP", "by_quantity": ["Debye temperature, longitudinal speed of sound, transverse speed of sound: BLYP, from the elastic constants"], "in_general": "The elastic constants, from strained cells in the ground state's own method, give the speeds and the Debye temperature. Cahill's model gives the conductivity of a glass, and Slack's formula a rough one for the crystal, with no scattering calculated and the anharmonicity guessed from Poisson's ratio. In our test on 51 measured crystals, with r²SCAN's elastic constants, Slack's was typically off by a factor of 2.6, either way. The ground state's own program gives the stresses. Our own scripts fit the elastic constants to them, and apply the published formulas."}, "structure": {"cell": {"a": 9.329}, "sites": [["Co", "8c", 0.25, 0.25, 0.25], ["Sb", "24g", 0, 0.1582, 0.3338]], "relaxed_in": "BLYP", "starting_structure": "a measured one from the Crystallography Open Database"}, "values": {"longitudinal_sound_speed_of_a_polycrystal_in_km/s": 4.4, "shear_sound_speed_of_a_polycrystal_in_km/s": 2.68, "Debye_mean_of_the_sound_speeds_in_km/s": 2.96, "highest_sound_speed_in_any_direction_in_km/s": 4.62, "lowest_sound_speed_in_any_direction_in_km/s": 2.52, "acoustic_impedance_of_a_polycrystal_in_MRayl": 30.6, "Debye_temperature_from_the_elastic_constants_in_K": 300, "least_lattice_thermal_conductivity_at_300_K_by_Cahill's_model_in_W/(m_K)": 0.59, "lattice_thermal_conductivity_at_300_K_by_Slack's_formula_in_W/(m_K)": null}, "notes_on_the_results": {"notes": ["Sound, from the elastic constants by the DFT code's BLYP: in a polycrystal 4.40 km/s lengthwise and 2.68 in shear, from a bulk modulus of 67.8 GPa, a shear modulus of 50.0 GPa and a density of 6.94 g/cm³. Its acoustic impedance is 30.6 MRayl.", "The three waves' speeds in km/s are 4.62, 2.52 and 2.52 along a. Over all directions they range from 2.52 to 4.62.", "Debye temperature: 300 K, from a mean speed of 2.96 km/s, which is over the single crystal's directions and weights the slowest waves most.", "Cahill's model gives 0.59 W/(m K) at 300 K for the conductivity that its lattice would have as a glass, which is roughly the least that it could have.", "In BLYP it is a metal, whose electrons carry and scatter heat, so Slack's estimate is left out."]}, "run_times": {"this_calculation": ["BLYP relaxation in a fixed cell for the elastic constants, 2 runs (16 atoms, 9×9×9 k-mesh): 4.5 min (5 steps) and 5.0 min (4 steps) on 16 vCPUs (Intel Xeon)."]}}